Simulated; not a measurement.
{"formula": "Pt2CuGe", "space_group": "Cmcm", "property": "relaxed structure and formation energy", "method": {"name": "r²SCAN", "program": "our DFT code", "known_error": "On alloys and other crystals with few anions or none in our tests, it missed measured formation enthalpies by 0.05 eV per atom and volumes by 1.5% on average. Its competing phases and elements may have used any of our builds. Put on one zero, their energies agreed within 0.13 meV per atom in nine of ten, but about one magnetic run in fifty ended in another state."}, "notes": ["A learned potential took the relaxation's first steps, and DFT finished it. No distortion of lower symmetry was looked for, except any that an order of spins or orbitals brings, so the crystal may be unstable against one.", "The values with spin–orbit coupling rest on a further run, with no atom moved. All the others leave it out. In our tests on six compounds, our DFT code and VASP differed by 0.01 eV per atom on average in the coupling's effect on the formation energy.", "The hull is built from a list of measured and predicted phases of these elements, in the same method. Most of those were relaxed by a learned potential and then loosely by DFT, which in a few left the potential's cell as it was.", "In our tests the cohesive energies of 22 transition metals missed by 0.4 eV per atom on average, and a compound carries its elements' errors in proportion.", "The states at the Fermi level are averaged over about 0.1 eV.", "The formation energy is relative to fcc Pt, fcc Cu and diamond Ge.", "Our list of phases has no other structure of this formula, so none was compared."], "values": {"formation_energy_eV_per_atom": -0.348, "energy_above_hull_meV_per_atom": 0, "cohesive_energy_eV_per_atom": 5.13, "band_gap_eV": 0.0, "states_at_fermi_level_per_eV_per_atom": 0.3, "unenhanced_sommerfeld_coefficient_mJ_per_K2_per_mol_of_atoms": 0.72, "density_g_per_cm3": 14.42, "volume_Å3_per_atom": 15.15, "magnetic_order": "none", "formation_energy_with_spin_orbit_eV_per_atom": -0.32, "band_gap_with_spin_orbit_eV": 0.0, "states_at_fermi_level_with_spin_orbit_per_eV_per_atom": 0.32, "dimensions_of_bonding": 3, "is_polar": false, "nearest_neighbours_Å": {"Pt–Ge": 2.51, "Pt–Cu": 2.64}, "neighbours": {"Pt": "3 Ge (1 at 2.51 and 2 at 2.54 Å), 4 Cu (2 at 2.64 and 2 at 2.73 Å) and 3 Pt (1 at 2.72, 1 at 2.75 and 1 at 2.93 Å)", "Cu": "8 Pt (4 at 2.64 and 4 at 2.73 Å), 1 Ge at 2.71 Å and 2 Cu at 2.74 Å", "Ge": "6 Pt (2 at 2.51 and 4 at 2.54 Å) and 1 Cu at 2.71 Å"}, "shortest_distances_of_other_pairs_Å": {"Ge–Ge": 3.4}, "lowest_mixture_of_other_formulas": [{"formula": "Pt2Ge", "space_group": "I4/mmm", "share_of_atoms": 0.5, "formation_energy_eV_per_atom": -0.428, "structure_is_by_analogy": true}, {"formula": "PtCu3", "space_group": "Pm-3m", "share_of_atoms": 0.333, "formation_energy_eV_per_atom": -0.158, "structure_is_from": "the Materials Project"}, {"formula": "PtGe", "space_group": "Pnma", "share_of_atoms": 0.167, "formation_energy_eV_per_atom": -0.471, "structure_is_from": "the Materials Project"}], "energy_above_that_mixture_meV_per_atom": -3}, "structure": {"cell": {"a": 3.567, "b": 12.42, "c": 5.471}, "sites": [["Pt", "8f", 0, 0.118, 0.0011], ["Cu", "4c", 0, 0.506, 0.25], ["Ge", "4c", 0, 0.2877, 0.25]], "relaxed_in": "r²SCAN", "before_relaxation": {"source": "a guess, made by putting other elements into another crystal's structure, and relaxing or resizing it with learned potentials", "space_group": "Cmcm", "cell": {"a": 3.592, "b": 12.38, "c": 5.484}, "sites": [["Pt", "8f", 0, 0.1175, 0.0007], ["Cu", "4c", 0, 0.5072, 0.25], ["Ge", "4c", 0, 0.2878, 0.25]]}}, "notes_on_the_results": {"notes": ["The relaxed crystal is itself among the listed phases, one built by analogy with a form of Pt₂CuB.", "No lower state came from starting with parallel spins."]}, "run_times": {"relaxation_and_ground_state": ["The learned potential PET-MAD, first guess at the structure, which DFT may not use (8 atoms): 12 s on 4 vCPUs (AMD EPYC).", "Our DFT code, r²SCAN single point, 5 runs (8 atoms): from 12 s (320 k-points, light settings) to 23 s (756 k-points) on 4 vCPUs (AMD EPYC), summing to 88 s.", "Our DFT code, r²SCAN relaxation, 2 runs (8 atoms): 10 s (360 k-points, 6 steps) and 17 s (756 k-points, 5 steps) on 16 vCPUs (AMD EPYC).", "Our DFT code, r²SCAN single point with band energies (8 atoms, 384 k-points, bands at 301 k-points): 13 s on 16 vCPUs (AMD EPYC).", "Our DFT code, r²SCAN single point with density of states (8 atoms, 162 k-points, 1,296-point k-mesh for the density of states): 16 s on 4 vCPUs (AMD EPYC).", "Our DFT code, r²SCAN+SOC single point with density of states (8 atoms, 162 k-points, 1,296-point k-mesh for the density of states): 28 s on 16 vCPUs (AMD EPYC).", "Together these used 26 vCPU-minutes."]}}